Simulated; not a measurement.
{"formula": "PaZrI6", "space_group": "P-31m", "property": "effective masses", "method": {"name": "r²SCAN+rVV10 without spin–orbit coupling or phonons, as the bare bands' conductivity masses, averaged over each edge's carriers at 300 K", "program": "The DFT code and BoltzTraP2 26.3.1"}, "notes": ["A carrier's mass is the harmonic mean over directions.", "The distance to the next band is the least at one k-point, among the states within 0.1 eV of the edge.", "The moments are held in their order, which a real crystal may have lost at 300 K. Another order, even of nearly the same energy, can halve or double a heavy mass.", "Values are capped at 50 mₑ. A heavier mass is only rough, and the interpolation's noise can make it far too light.", "In reality an actinide's 5f bands are much changed by spin–orbit coupling and by correlation, which are left out, so the figures for any edge that is made of them are only a rough guide.", "The remaining notes are on the crystal's structure and ground state.", "Few compounds of Pa have been made, so a missing competing phase is likelier than usual.", "A partly filled 5f shell has several states in r²SCAN, and a calculation can end in one that is up to 0.1 eV per atom above the lowest, with another gap and another ranking of the magnetic orders.", "r²SCAN puts the filled 5f levels of protactinium too high and the empty ones too low, so the real gap may be much wider than r²SCAN's, as it was by 1.5 to 2 eV in our tests of three dioxides.", "With spin–orbit coupling a gap in r²SCAN+rVV10 is usually too narrow, so it needn't be nearer the real one than the gap without.", "r²SCAN+rVV10 can choose the wrong magnetic order, or give one to a crystal that really has none."], "caution": "Some of these results are doubtful; see the notes after them.", "values": {"electron_mass_mₑ": 3.1, "electron_masses_by_direction_mₑ": {"in the ab plane": 3.0, "along c": 3.4}, "electron_density_of_states_mass_mₑ": 6.0, "effective_density_of_conduction_states_at_300_K_per_cm3": 3.6e+20, "distance_to_the_next_conduction_band_of_its_spin_eV": 0.0, "hole_mass_mₑ": 7.7, "hole_masses_by_direction_mₑ": {"in the ab plane": "over 50", "along c": 2.6}, "hole_density_of_states_mass_mₑ": 12, "effective_density_of_valence_states_at_300_K_per_cm3": 1e+21, "distance_to_the_next_valence_band_of_its_spin_eV": 0.42}, "structure": {"cell": {"a": 7.405, "c": 6.937}, "sites": [["Pa", "1a", 0, 0, 0], ["Zr", "1b", 0, 0, 0.5], ["I", "6k", 0.3313, 0, 0.2668]], "relaxed_in": "r²SCAN+rVV10", "starting_structure": "a calculated one from the Alexandria database"}, "ground_state": {"method": "r²SCAN+rVV10", "program": "dft", "energy_above_hull_meV_per_atom": 0, "magnetic_order": "antiferromagnetic"}, "notes_on_the_results": {"notes": ["Holes: 240 mₑ in the ab plane and 2.63 along c, with a harmonic mean of 7.72. Their density-of-states mass, with all bands and valleys, is 12.1 mₑ. At the edge's own wavevector, the next band of its spin lies 0.44 eV lower. Among the states within 0.1 eV of the edge, that vertical distance falls to about 0.42 eV.", "The gap of these bands, 0.47 eV, is well under HSE06's, 1.25, so their edges may be other states than the real ones, or have other shapes.", "The magnetic cell is twice as large as the crystal's primitive cell. That folds the bands, so the next band can be the same one, brought from another wavevector.", "The remaining notes are on the crystal's structure and ground state.", "The crystal's relaxation began in space group C2/m with 8 atoms in the primitive cell, and ended within 0.03 Å of the higher symmetry of space group P-31m.", "The ground state's moments on protactinium are the spins alone, without the orbital moments that spin–orbit coupling brings. The real moments on protactinium, and their order, may be quite different, or they may vanish."], "on_the_method": {"known_error": "We have no test on magnets or on bands as narrow as its electrons' and holes', whose masses depend strongly on the functional, and whose real carriers often hop as small polarons."}}, "run_times": {"this_property": ["r²SCAN+rVV10 single point with band energies, 5 runs (16 atoms, 75 k-points, spin-polarised): from 81 s (bands at 284 k-points) to 4.8 min (bands at 320 k-points) on 16 vCPUs, summing to 12 min.", "BoltzTraP2, band interpolation and Boltzmann transport (16 atoms, 14 bands, 572 irreducible k-points): 5 s on 4 vCPUs (AMD EPYC).", "Together these used 3.3 vCPU-hours."]}}